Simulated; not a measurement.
{"formula": "Tl2ReF6", "space_group": "P-3m1", "property": "effective masses", "method": {"name": "r²SCAN without spin–orbit coupling or phonons, as the bare bands' conductivity masses, averaged over each edge's carriers at 300 K", "program": "The DFT code and BoltzTraP2 26.3.1"}, "notes": ["A carrier's mass is the harmonic mean over directions.", "The distance to the next band is the least at one k-point, among the states within 0.1 eV of the edge.", "The masses are averaged over magnetic domains.", "Spin–orbit coupling on its heavy atoms can change the masses markedly.", "The moments are held in their order, which a real crystal may have lost at 300 K. Another order, even of nearly the same energy, can halve or double a heavy mass.", "Values are capped at 50 mₑ. A heavier mass is only rough, and the interpolation's noise can make it far too light.", "The remaining notes are on the crystal's structure and ground state.", "With spin–orbit coupling a gap in r²SCAN is usually too narrow, so it needn't be nearer the real one than the gap without.", "The magnetic orders were compared without spin–orbit coupling, which is strong on Re, and can change which is lowest.", "r²SCAN can choose the wrong magnetic order, or give one to a crystal that really has none."], "caution": "Some of these results are doubtful; see the notes after them.", "values": {"electron_mass_mₑ": 19, "electron_masses_by_direction_mₑ": {"in the ab plane": 15, "along c": 40}, "electron_density_of_states_mass_mₑ": 16, "effective_density_of_conduction_states_at_300_K_per_cm3": 1.7e+21, "distance_to_the_next_conduction_band_of_its_spin_eV": 0.0, "hole_mass_mₑ": 27, "hole_masses_by_direction_mₑ": {"in the ab plane": 19, "along c": "over 50"}, "hole_density_of_states_mass_mₑ": 24, "effective_density_of_valence_states_at_300_K_per_cm3": 2.9e+21, "distance_to_the_next_valence_band_of_its_spin_eV": 0.0}, "structure": {"cell": {"a": 6.037, "c": 4.738}, "sites": [["Tl", "2d", "1/3", "2/3", 0.3005], ["Re", "1a", 0, 0, 0], ["F", "6i", 0.1579, 0.8421, 0.7755]], "relaxed_in": "r²SCAN", "starting_structure": "a calculated one, made by putting other elements into a structure from the Materials Project or the Crystallography Open Database and relaxing it with the learned potential PET-OMat"}, "ground_state": {"method": "r²SCAN", "program": "dft", "energy_above_hull_meV_per_atom": 0, "magnetic_order": "antiferromagnetic"}, "notes_on_the_results": {"notes": ["Holes: 18.9 mₑ in the ab plane and 180 along c, with a harmonic mean of 26.9. Their density-of-states mass, with all bands and valleys, is 23.8 mₑ. At the edge's own wavevector, the next band of its spin lies 0.04 eV lower. Among the states within 0.1 eV of the edge, that vertical distance falls to zero.", "The magnetic cell is twice as large as the crystal's primitive cell. That folds the bands, so the next band can be the same one, brought from another wavevector.", "The remaining notes are on the crystal's structure and ground state.", "Without a U, the gap in r²SCAN of a compound with moments on an open d shell can be several times too narrow."], "on_the_method": {"known_error": "We have no test on magnets or on bands as narrow as its electrons' and holes', whose masses depend strongly on the functional, and whose real carriers often hop as small polarons."}}, "run_times": {"this_property": ["r²SCAN single point with band energies, 4 runs (18 atoms, 144 k-points, spin-polarised): from 18 s (bands at 55 k-points) to 65 s (bands at 320 k-points) on 16 vCPUs (AMD EPYC), summing to 2.9 min.", "BoltzTraP2, band interpolation and Boltzmann transport (18 atoms, 12 bands, 300 irreducible k-points): 6 s on 4 vCPUs (Intel Xeon).", "Together these used 47 vCPU-minutes."]}}